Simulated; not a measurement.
{"formula": "VO2Te", "space_group": "C2/m", "property": "Bader charges", "method": {"name": "r²SCAN+U (U = 1 eV on V), with Bader's analysis of the density", "program": "our DFT code", "known_error": "In our tests on over 100 crystals, our DFT code's and VASP's mean charges of an element differed by 0.01 e in the median, and by about 0.3 e at most, in perchlorates, where our DFT code's match a calculation with all the electrons."}, "notes": ["A Bader charge is not an oxidation state: in a salt it's usually smaller, and in an alloy it also counts how the atoms share the space.", "Our own script averages the atoms' charges, and gives any maximum of the density on a bond between two like atoms of a non-metal or metalloid to those atoms.", "Electrons between the atoms, as in an electride, count as an atom's unless the density has a maximum there.", "The values leave out spin–orbit coupling.", "The remaining notes are on the crystal's structure and ground state.", "r²SCAN+U can choose the wrong magnetic order, or give one to a crystal that really has none.", "With a U, an order of the d orbitals can distort a crystal far more than it really does."], "caution": "The crystal's structure or ground state is in some doubt; see the notes after the results.", "values": {"mean_charges_e": {"V": 1.82, "O": -1.29, "Te": 0.76}, "mean_basin_volumes_Å3": {"V": 9.0, "O": 12.5, "Te": 22.2}}, "structure": {"cell": {"a": 5.717, "b": 3.081, "c": 6.745, "beta": 108.87}, "sites": [["V", "2a", 0, 0, 0], ["O", "4i", 0.3922, 0, 0.1564], ["Te", "2d", 0, 0.5, 0.5]], "relaxed_in": "r²SCAN+U (U = 1 eV on V)", "starting_structure": "a calculated one from the Alexandria database"}, "ground_state": {"method": "r²SCAN+U", "program": "our DFT code", "energy_above_hull_meV_per_atom": 334, "magnetic_order": "ferromagnetic", "kind_of_order_is_decided_in_this_method": false}, "notes_on_the_results": {"notes": ["The remaining notes are on the crystal's structure and ground state.", "The crystal's relaxation began in space group R-3m with 4 atoms in the primitive cell, and didn't keep that symmetry.", "The magnetic order is undecided, since the lowest states are too close to rank with confidence.", "The crystal comes out as a metal with its U, which suits insulators: a U favours moments, and an order of charges or orbitals that would open a gap can be missed."]}, "run_times": {"this_property": ["Our DFT code, r²SCAN+U single point with Bader charges (4 atoms, 4,608 k-points, spin-polarised): 56 s on 16 vCPUs (AMD EPYC)."]}}